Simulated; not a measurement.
{"molecule": "Pt(CO)4", "what": "How tetracarbonylplatinum ionises, takes up an electron and breaks into ions, in the gas", "formula": "C4O4Pt", "ligands": {"CO": "carbonyl"}, "about": "Each species is calculated as one molecule in vacuum, in its lowest form found. Molecules are chosen to fill series, and some have never been made.", "series": ["The ions of M(CO)4, in the gas", "The ions of Pt(CO)3L (L neutral), in the gas", "The ions of Pt(CO)ₙ, in the gas", "Ions by the loss of CO from M(CO)4, in the gas", "Ions by the loss of CO from Pt(CO)3L (L neutral), in the gas", "Ions by the loss of L from Pt(CO)3L (L neutral), in the gas", "Ions by the loss of CO from Pt(CO)ₙ, in the gas"], "method": {"program": "PySCF 2.15.1, with density fitting. Our own code converges most of its orbitals, by direct minimisation, moves the atoms, and does some of its sums in a faster order.", "structures": "Relaxed in ωB97X-D3(BJ) and def2-TZVP (def2-SVP on C and H past 12 atoms), with core potentials beyond Kr, and with diffuse s and p functions for an anion. Differences of its forces gave the harmonic vibrations. Hirshfeld's charges and spins rest on spherical, spin-restricted Hartree–Fock atoms in their ground configurations, with fractional fillings.", "search": "A neutral's shapes, conformers and spins were searched with the learned potential OrbMol-v2, and then with DFT. Each ion was relaxed in its likely spins, first in def2-SVP, from the neutral's structure, from forms that the potential proposed and, with up to 8 atoms, from stretched and bent ones. It's the lowest form that any start reached, even if its bonds changed. Other isomers weren't searched for, and may lie lower.", "energies": "Differences of single points on those structures, with all electrons and scalar relativity (X2C), in x2c-TZVPPall with diffuse s, p and d functions (on H, x2c-TZVPall with a diffuse s). Each electronic state is the lowest found in ωB97X-D3(BJ), and the other methods start from it. Open shells are unrestricted, and so is a singlet where that was found to lower it. The main method is ωB97M-V, whose VV10 term is added after convergence, and B2GP-PLYP is a double hybrid. Each species has the spin that is lowest in ωB97M-V, unless all three other functionals put another lower. PBE0, and r²SCAN more so, tend to spread a hole or an extra electron too widely, which makes such ions too stable. An anion counts only if it holds its electron, in ωB97M-V and at its own structure, since the energy of one that doesn't depends on the basis.", "shared_terms": "Every method's value includes the same spin–orbit shift, from two-component X2C with Boettger's screening, in a split-valence basis, with 30% exact and 70% non-collinear Slater exchange, whose spin part is scaled where a transition metal's spin would otherwise change. In tests that scaling itself lowered a state by up to 0.14 eV (2% of an ionisation energy), and which states had it isn't recorded. The shift can also miss much of a degenerate level's lowering, which matters most in small radicals of heavy metals. Adiabatic values and thresholds are for 0 K, with the same unscaled zero-point energies. Vertical ones have none. An affinity is positive where the anion lies below the neutral.", "neutrals_whose_search_was_refined_in_PBE0-D3(BJ)_in_dft": ["Pt(CO)4", "Pt(CO)3", "CO"]}, "checks_against_measurements": ["On 24 measured vertical ionisation energies of transition metals' compounds (d⁰ and d¹⁰ halides and oxides, metallocenes and two carbonyls), ωB97M-V is off by a mean of 0.22 eV (2.3%), which passes the limit of 5% that was set beforehand, as do its trends. It had no case like this one, so this counts as unchecked.", "On 23 measured adiabatic ionisation energies of transition metals' compounds (small oxides, carbonyls, Cp compounds and three monofluorides), ωB97M-V is off by a mean of 0.22 eV (2.9%), which passes the limit of 5% that was set beforehand, as do its trends. Its mean signed error is -1.8%, and its largest is 0.68 eV. Its differences between related molecules are 16% off, and 37 of the 38 that are clearly not zero have the right sign. The other methods' mean errors are PBE0-D3(BJ) 2.4% on 23, r²SCAN-D4 2.7% on 23, B2GP-PLYP-D3(BJ) 7.1% on 23, CCSD(T) 1.7% on 14.", "On 36 measured adiabatic electron affinities of transition metals' compounds (mostly oxides and carbonyls, with only two halides), ωB97M-V is off by a mean of 0.20 eV (9.8%), which passes the limit of 12% that was set beforehand, as do its trends. It had no case like this one, so this counts as unchecked.", "On 14 measured vertical detachment energies (two thirds of them of metal halides' closed-shell anions), ωB97M-V is off by a mean of 0.13 eV (2.7%), but that is too few to judge. It gave no value for 1 more. Its mean signed error is -2.0%, and its largest is 0.22 eV. Its differences between related molecules are 17% off, and 5 of the 5 that are clearly not zero have the right sign. The other methods' mean errors are PBE0-D3(BJ) 11.1% on 14, r²SCAN-D4 15.0% on 14, B2GP-PLYP-D3(BJ) 5.4% on 14, CCSD(T) 1.2% on 14.", "On 16 measured thresholds of dissociative ionisation (of halomethanes, three hydrides and three carbonyls), ωB97M-V is off by a mean of 0.25 eV (2.1%), which passes the limit of 3% that was set beforehand, as do its trends. It had no case like this one, so this counts as unchecked.", "Vertical affinities and the other thresholds have no check of their own."], "check_of_the_search": "120 of these molecules, of up to 25 atoms, were drawn at random and calculated again from other starts, with twice the search. Of 63 main-group ones, 59 kept their ionisation energies and adiabatic affinity within 0.05 eV (about 0.5% of an ionisation energy), and in 1 a value changed by over 0.2 eV or only one search found the ion. Of 57 with a transition metal, 54 kept their ionisation energies and adiabatic affinity within 0.05 eV (about 0.5% of an ionisation energy), and in none a value changed by over 0.2 eV or only one search found the ion.", "check_in_a_second_code": "Psi4 1.11 repeated ωB97M-V's single points for 56 small molecules drawn at random, from its own first guess and with no search for the electronic state. Of 99 adiabatic ionisation energies and affinities, 88 agree within 0.02 eV (about 0.2% of an ionisation energy, or 1% of an affinity), and 9 differ by over 0.1 eV. In 8 of those Psi4's total energies are the higher, as they would be if it stopped in a higher state. The median difference is 0.3 meV. ", "doubts": ["Some of these results are doubtful; see the notes after them."], "ionisation": {"vertical_ionisation_energy": {"eV": {"ωB97M-V": 9.14, "PBE0-D3(BJ)": 9.27, "r²SCAN-D4": 9.34, "B2GP-PLYP-D3(BJ)": 9.42}, "agreement": "They agree on its sign, and span 0.28 eV (3% of ωB97M-V's).", "of_which_eV": {"spin–orbit": -0.11}}, "adiabatic_ionisation_energy": {"eV": {"ωB97M-V": 8.25, "PBE0-D3(BJ)": 8.35, "r²SCAN-D4": 8.48, "B2GP-PLYP-D3(BJ)": 8.51}, "agreement": "They agree on its sign, and span 0.26 eV (3% of ωB97M-V's).", "of_which_eV": {"zero-point": 0.01, "spin–orbit": 0.04}}, "the_ion's_relaxation_from_the_neutral's_structure_in_ωB97M-V_eV": -1.05, "the_orbital_that_is_emptied_in_ωB97M-V": {"percent_on": {"Pt 5d": 51, "C 2p": 17, "C 2s": 16, "O 2p": 11, "beyond the free atoms' filled and partly filled shells": 5}, "rms_radius_Å": 1.7, "without_that_electron_it_is_a": "doublet"}}, "attachment": {"adiabatic_electron_affinity": {"the_ion_is": "loosely held pieces", "eV": {"ωB97M-V": 0.63, "PBE0-D3(BJ)": 0.8, "r²SCAN-D4": 0.93, "B2GP-PLYP-D3(BJ)": 0.69}, "agreement": "They agree on its sign, and span 0.30 eV (48% of ωB97M-V's).", "of_which_eV": {"zero-point": 0.06, "spin–orbit": -0.06}}, "anion's_vertical_detachment_energy": {"the_ion_is": "loosely held pieces", "eV": {"ωB97M-V": 1.32, "PBE0-D3(BJ)": 1.57, "r²SCAN-D4": 1.7, "B2GP-PLYP-D3(BJ)": 1.43}, "agreement": "They agree on its sign, and span 0.38 eV (29% of ωB97M-V's).", "of_which_eV": {"spin–orbit": 0.01}}, "the_extra_electron's_orbital_in_the_relaxed_anion_in_ωB97M-V": {"percent_on": {"C 2p": 64, "O 2p": 24, "beyond the free atoms' filled and partly filled shells": 13}, "rms_radius_Å": 2.4, "without_that_electron_it_is_a": "singlet"}, "notes": ["At the neutral's structure, Pt(CO)4⁻ isn't bound in these calculations, so no vertical affinity is given.", "Pt(CO)4⁻ has 1 stretched or broken Pt–C bond (3.87 Å). Without the long bond, its pieces are C3O3Pt (Hirshfeld charge -0.96) and CO (Hirshfeld charge -0.04).", "A spectrum is unlikely to show the adiabatic value, since that form is so unlike the neutral, and a barrier may lie between them."]}, "breaking": {"a_threshold_is": "The least energy that an electron has to bring, for two parts at rest in their lowest forms. An ion can appear later than that, since no barrier or rate of breaking is calculated, and attachment happens only at the molecule's resonances, which aren't calculated either. A negative threshold means that the step gives out energy. To break a bond into neutrals or an ion pair, an electron usually has to excite the molecule first, which can take several eV more than the energy given. Only the breaks that are listed were calculated, and another, such as one within a ligand or the loss of H2 or HX, may need less.", "breaks": [{"parts": [{"species": "Pt(CO)3", "name": "tricarbonylplatinum", "spins": {"Pt(CO)3": "singlet", "Pt(CO)3⁺": "doublet", "Pt(CO)3⁻": "doublet"}, "in_ωB97M-V_eV": {"adiabatic ionisation energy": 8.4, "adiabatic electron affinity": 1.12}}, {"species": "CO", "name": "carbon monoxide", "spins": {"CO": "singlet", "CO⁺": "doublet"}, "in_ωB97M-V_eV": {"adiabatic ionisation energy": 14.21}, "notes": ["No form of CO⁻ was found that holds its electron and lies less than 1 eV above CO, in ωB97X-D3(BJ) and without zero-point energy."]}], "thresholds": [{"bond dissociation energy at 0 K": "Pt(CO)4 → Pt(CO)3 + CO", "eV": {"ωB97M-V": 0.58, "PBE0-D3(BJ)": 0.74, "r²SCAN-D4": 0.82, "B2GP-PLYP-D3(BJ)": 0.74}, "agreement": "They agree on its sign, and span 0.24 eV (41% of ωB97M-V's).", "of_which_eV": {"zero-point": -0.07, "spin–orbit": 0.09}}, {"dissociative ionisation": "e⁻ + Pt(CO)4 → Pt(CO)3⁺ + CO + 2 e⁻", "eV": {"ωB97M-V": 8.98, "PBE0-D3(BJ)": 9.31, "r²SCAN-D4": 9.53, "B2GP-PLYP-D3(BJ)": 9.4}, "agreement": "They agree on its sign, and span 0.55 eV (6% of ωB97M-V's).", "of_which_eV": {"zero-point": -0.06, "spin–orbit": 0.09}, "dissociation_energy_of_Pt(CO)4⁺_into_these_in_ωB97M-V_eV": 0.73}, {"dissociative ionisation": "e⁻ + Pt(CO)4 → Pt(CO)3 + CO⁺ + 2 e⁻", "eV": {"ωB97M-V": 14.8, "PBE0-D3(BJ)": 14.71, "r²SCAN-D4": 14.65, "B2GP-PLYP-D3(BJ)": 14.76}, "agreement": "They agree on its sign, and span 0.15 eV (1% of ωB97M-V's).", "of_which_eV": {"zero-point": -0.07, "spin–orbit": 0.09}, "dissociation_energy_of_Pt(CO)4⁺_into_these_in_ωB97M-V_eV": 6.55}, {"dissociative attachment": "e⁻ + Pt(CO)4 → Pt(CO)3⁻ + CO", "eV": {"ωB97M-V": -0.54, "PBE0-D3(BJ)": -0.69, "r²SCAN-D4": -0.81, "B2GP-PLYP-D3(BJ)": -0.59}, "agreement": "They agree on its sign, and span 0.27 eV (50% of ωB97M-V's).", "of_which_eV": {"zero-point": -0.08, "spin–orbit": 0.06}, "dissociation_energy_of_Pt(CO)4⁻_into_these_in_ωB97M-V_eV": 0.09}, {"ion pair": "e⁻ + Pt(CO)4 → Pt(CO)3⁻ + CO⁺ + e⁻", "eV": {"ωB97M-V": 13.68, "PBE0-D3(BJ)": 13.29, "r²SCAN-D4": 13.03, "B2GP-PLYP-D3(BJ)": 13.43}, "agreement": "They agree on its sign, and span 0.65 eV (5% of ωB97M-V's).", "of_which_eV": {"zero-point": -0.07, "spin–orbit": 0.06}}]}], "notes": ["In ωB97M-V the lowest dissociative ionisation here is e⁻ + Pt(CO)4 → Pt(CO)3⁺ + CO + 2 e⁻, at 8.98 eV. It's the lowest in the other methods too."]}, "structures": [{"species": "Pt(CO)4", "spin": "singlet", "in_ωB97X-D3(BJ)": {"parts": [{"part": "Pt", "count": 1, "Hirshfeld_charge_e": 0.18}, {"part": "CO", "count": 4, "distances_Å": {"Pt–C": 1.981}, "Hirshfeld_charge_e": -0.04}], "angles_degrees": {"C–Pt–C": [109, 110]}, "zero_point_energy_eV": 0.84, "atoms_Å": "Pt 0.000 0.000 0.000; C -1.909 -0.511 0.137; O -3.001 -0.804 0.213; C 0.624 0.716 1.739; O 0.984 1.125 2.732; C 0.215 1.386 -1.399; O 0.340 2.179 -2.199; C 1.076 -1.592 -0.480; O 1.693 -2.503 -0.755"}}, {"species": "Pt(CO)4⁺", "spin": "doublet", "⟨S²⟩_in_ωB97M-V": 0.75, "starts_relaxed": {"by the learned potential": 18, "by DFT": 2}, "in_ωB97X-D3(BJ)": {"parts": [{"part": "Pt", "count": 1, "Hirshfeld_charge_e": 0.36, "Hirshfeld_spin": 0.49}, {"part": "CO", "count": 4, "distances_Å": {"Pt–C": 2.02}, "Hirshfeld_charge_e": 0.16, "Hirshfeld_spin": 0.13}], "angles_degrees": {"C–Pt–C": [94, 150]}, "zero_point_energy_eV": 0.849, "atoms_Å": "Pt 0.000 0.000 0.000; C -1.831 -0.697 -0.494; O -2.809 -1.100 -0.862; C 1.271 0.780 1.363; O 2.046 1.212 2.047; C -0.264 1.759 -0.958; O -0.468 2.763 -1.412; C 0.826 -1.841 0.090; O 1.238 -2.874 0.230"}}, {"species": "Pt(CO)4⁻", "spin": "doublet", "⟨S²⟩_in_ωB97M-V": 0.76, "starts_relaxed": {"by the learned potential": 18, "by DFT": 4}, "in_ωB97X-D3(BJ)": {"parts": [{"part": "Pt", "count": 1, "Hirshfeld_charge_e": -0.04, "Hirshfeld_spin": 0.2}, {"part": "CO", "count": 1, "distances_Å": {"Pt–C": 3.87}, "Hirshfeld_charge_e": -0.04, "Hirshfeld_spin": 0.02}, {"part": "CO", "count": 3, "distances_Å": {"Pt–C": 1.905}, "Hirshfeld_charge_e": -0.3, "Hirshfeld_spin": 0.26}], "angles_degrees": {"C–Pt–C": [63, 120, 155]}, "zero_point_energy_eV": 0.778, "atoms_Å": "Pt 0.000 0.000 0.000; C -2.852 -1.922 1.775; O -2.156 -2.407 2.517; C -0.571 0.646 1.699; O -0.938 1.029 2.730; C 0.748 1.205 -1.276; O 1.198 1.939 -2.052; C -0.204 -1.848 -0.418; O -0.349 -2.971 -0.664"}}], "notes_on_the_results": {"doubts": ["ωB97M-V lies 0.33 eV outside the other functionals' range for e⁻ + Pt(CO)4 → Pt(CO)3⁺ + CO + 2 e⁻, so the main value is unsure. In smaller compounds of transition metals where it did so, CCSD(T) usually lay towards the others."]}, "run_times": ["ωB97X-D3(BJ) relaxations of a neutral species, with its vibrations, and its single points in four functionals and with spin–orbit coupling, and its ions at that structure, its Hartree–Fock orbitals and its dipole in small fields, in PySCF, 2 runs (7 to 9 atoms): 498 to 1,158 s each on 8 vCPUs (AMD EPYC).", "search over the ions' shapes, conformers and spins, with the learned potential OrbMol-v2, 2 runs (7 to 9 atoms): 20 to 46 s each on 4 vCPUs (AMD EPYC).", "ωB97X-D3(BJ) relaxations of a cation, with its vibrations, and its single points in four functionals and with spin–orbit coupling, in PySCF, 2 runs (7 to 9 atoms): 608 to 790 s each on 8 vCPUs (AMD EPYC).", "ωB97X-D3(BJ) relaxations of an anion, with its vibrations, and its single points in four functionals and with spin–orbit coupling, in PySCF, 2 runs (7 to 9 atoms): 923 to 1,733 s each on 8 vCPUs (AMD EPYC).", "ωB97X-D3(BJ) relaxations of a neutral species, with its vibrations, and its single points in four functionals and with spin–orbit coupling, and its ions at that structure, its Hartree–Fock orbitals and its dipole in small fields, in PySCF (2 atoms): 21 s on 4 vCPUs (AMD EPYC).", "ωB97X-D3(BJ) relaxations of a cation, with its vibrations, and its single points in four functionals and with spin–orbit coupling, in PySCF (2 atoms): 26 s on 4 vCPUs (AMD EPYC).", "ωB97X-D3(BJ) relaxations of an anion, in PySCF (2 atoms): 14 s on 4 vCPUs (AMD EPYC)."]}